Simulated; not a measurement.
{"formula": "TiVPd", "space_group": "P4/nmm", "property": "orbital make-up of the electronic states", "method": {"name": "r²SCAN, with Löwdin's projections of the states", "program": "our DFT code", "known_error": "In our tests on 61 crystals, our DFT code and VASP agreed within 0.05 eV on a centre and 1 point on a share nine times in ten, but another choice of orbitals often changes a share by 10 to 60% of itself, and typically moves a centre by 0.1 eV, or by 0.3 for an early metal's d and 0.7 for a metal's p."}, "notes": ["Our DFT code projects the states on free atoms' orbitals, made orthogonal by Löwdin's method, and our own script averages over energy, so counts and shares are approximate.", "A shell's centre is the mean energy of the middle 80% of its filled states, over all its element's atoms, and its marks are the means around their 10% and 90% points. Its count includes its share of the bonds, so a formally empty shell has one too.", "Energies are from the Fermi level, and states are counted down to −12 eV, or −17 for Ti 3d and V 3d. A shell may have gaps between its marks, so its centre is a mean and needn't be a level. Weight in a distant band can pull a mark far out, and the centre too.", "Densities of states are of both spins, and are converged to about 5%, except beside narrow peaks and in dips. Those at the Fermi level are averaged over about 0.1 eV, so beside a steep edge they take in its tail.", "The rest of the states lies in shells that aren't named, such as most elements' outer s, or in no orbital, as between the atoms. Most metals' empty p shells aren't projected on, so their neighbours' counts and shares take in part of that weight."], "caution": "The crystal's structure or ground state is in some doubt; see the notes after the results.", "structure": {"origin_choice": 2, "cell": {"a": 3.18, "c": 8.889}, "sites": [["Ti", "2c", 0.25, 0.25, 0.247], ["V", "2c", 0.25, 0.25, 0.5677], ["Pd", "2c", 0.25, 0.25, 0.9003]], "relaxed_in": "r²SCAN", "starting_structure": "a calculated one from the Alexandria database"}, "values": {"filled_shells": {"Ti 3d": {"electrons_per_atom": 2.8, "centre_eV": -1.84, "lower_mark_eV": -4.3, "upper_mark_eV": -0.3}, "V 3d": {"electrons_per_atom": 4.0, "centre_eV": -1.43, "lower_mark_eV": -2.8, "upper_mark_eV": -0.4}, "Pd 4d": {"electrons_per_atom": 9.2, "centre_eV": -3.58, "lower_mark_eV": -4.9, "upper_mark_eV": -1.9}}, "states_at_the_fermi_level_per_eV_per_atom": 0.84, "mean_states_per_eV_per_atom_in_ranges_from_the_fermi_level": {"−1.5 to 0 eV": 1.03, "−0.3 to 0 eV": 0.95, "0 to 0.3 eV": 0.75, "0 to 1.5 eV": 0.89}, "shares_at_the_fermi_level_percent": {"Ti 3d": 37, "V 3d": 36, "Pd 4d": 7, "the rest": 19}, "states_at_the_fermi_level_per_eV_per_atom_of_its_element": {"Ti 3d": 0.95, "V 3d": 0.92, "Pd 4d": 0.19}}, "ground_state": {"method": "r²SCAN", "program": "our DFT code", "energy_above_hull_meV_per_atom": 12, "magnetic_order": "antiferromagnetic"}, "notes_on_the_results": {"notes": ["Within 1.5 eV of the Fermi level the density of states, per eV and atom and averaged over about 0.1 eV, is highest (1.37) at −1.20 eV. Within 1.5 eV of the Fermi level it is lowest (0.74) at −1.40 eV.", "The remaining notes are on the crystal's structure and ground state.", "Only some starts reach its moments, and DFT often gives such a metal moments that the real one lacks, so this one's may not be real."]}, "run_times": {"this_property": ["Our DFT code, r²SCAN single point with density of states (12 atoms, 256 k-points, 1,800-point k-mesh for the density of states, spin-polarised): 54 s on 16 vCPUs (AMD EPYC)."]}}